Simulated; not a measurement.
{"step": "NHNH* → NHN* + H*", "face": "Mo(110)", "about": "Part of a network of reactions for the thermal atomic layer deposition of Mo on itself. The slab was cut from the crystal at rev-vdW-DF2's lattice (a = 3.149 Å), and is 6.7 Å thick, with its lowest 50% of atoms held. In rev-vdW-DF2's tests of this slab with Cl, CO and an adatom, a finer k-mesh than the energies' moved an energy of adsorption by up to 0.03 eV (1.5%), a wider cell (where the site was the same) by 0.02 eV (0.8%), and more held layers by 0.02 eV (0.9%), where the percentages are of those energies' mean size. ", "method": "Plane-wave PAW DFT in our DFT code. rev-vdW-DF2 made the structures and vibrations, from starts that learned potentials proposed, and r²SCAN+rVV10, optB88-vdW and RPBE are single points on those structures. optB88-vdW is close kin to rev-vdW-DF2, so their agreement shows little, and RPBE has no dispersion, so it binds large fragments too weakly. A star marks what is adsorbed. Each fragment is alone in its cell on a clean face, where a film that grows is crowded and rough. Energies are electronic, with no zero-point energy unless they say so. The slab is Mo64, with its lowest 32 atoms held, in a cell of 1.12 nm² by 22.5 Å, with a dipole correction. Its k-mesh is 2×2 shifted for structures and 3×3 for energies, which are extrapolated from a Gaussian smearing of 0.2 eV. Each energy had a search for lower electronic states. rev-vdW-DF2's also tested for a magnet, and the other methods have spin only where it found one. Wavenumbers are with the slab held still, so by the reduced mass the stretch of a bond to one of its atoms is too low, by up to about half where that atom is much the lighter. Reactants and products are each at their lowest found, and apart, from runs that aren't among those timed here. Free molecules and solids were relaxed in rev-vdW-DF2 too, in cells and meshes of their own, and each method has one cutoff for them and the slab. Atoms count as bonded within 1.22 times the sum of their covalent radii plus 0.1 Å, and hollows of different stacking aren't told apart.", "search": "The learned potential PET-MAD began 18 scans and 40 guesses with the bonds half made, and refined the lowest, which it also tried at 24 other places. Another learned potential climbed from 32 copies of the lowest tops. DFT tried 3 of the lowest paths, and a lower one may exist. Moves between sites and conformers are taken to be faster than the step. One calculator jumped between all these structures, which is the likely cause of any warning on its trajectory's energy.", "known_errors": ["Against 15 barriers of small molecules on Ru, Rh, Ir and NiAl, derived from measurements (three are those of functionals that match molecular beams, one of them RPBE), the mean absolute error was 0.41 eV (46% of the mean size) in rev-vdW-DF2, 0.50 (55%) in r²SCAN+rVV10, 0.35 (39%) in optB88-vdW and 0.16 (18%) in RPBE. On average rev-vdW-DF2 put the 7 from the gas 0.56 eV (77%) too low, the 5 splittings on the surface 0.29 eV (31%) too low and the 3 recombinations 0.28 eV (22%) too high. In rev-vdW-DF2, 29 differences between them of over 0.2 eV (0.87 on average) were 58% off, and 86% had the right sign. So rev-vdW-DF2 missed our pass mark (0.2 eV and 25%, with differences under 50% off and 85% right in sign). RPBE met it. Trends between faces are barely tested. No measured case had a halogen, a precursor or a large ligand, or was on Mo or a silicide.", "A random 162 steps were searched again on PET-MAD alone, about three times as hard and from another seed. In rev-vdW-DF2 its top was over 0.1 eV lower (about 14% of a typical barrier) in 24, and that much higher in 11. Only 10 of the lower ones were converged saddles that lead to the products, and those were at most 0.5 eV lower.", "As a test of the program alone, VASP made r²SCAN+rVV10 single points on the same structures for 1099 steps of smaller fragments without spin. Its barriers differed from our DFT code's by a mean 0.004 eV (0.6% of their mean size), and by at most 0.03."], "outcome": "The top is a saddle that was converged on DFT's forces, with a negative curvature along its mode. DFT relaxations from its two sides gave the structures before and after it. Those could stop at 0.05 eV/Å, so either may be a shelf and no true minimum.", "top_above_the_reactants_eV": {"rev-vdW-DF2": 1.17, "r²SCAN+rVV10": 1.21, "optB88-vdW": 1.21, "RPBE": 1.18, "range": "0.04 eV, 3% of their mean size (0.04 eV without RPBE)"}, "top_above_the_free_molecule_eV": {"rev-vdW-DF2": -2.55, "r²SCAN+rVV10": -2.79, "optB88-vdW": -2.45, "RPBE": -1.58, "range": "1.21 eV, 52% of their mean size (0.34 eV without RPBE)", "signs": "agree"}, "reaction_energy_eV": {"rev-vdW-DF2": -0.49, "r²SCAN+rVV10": -0.55, "optB88-vdW": -0.47, "RPBE": -0.47, "range": "0.08 eV, 16% of their mean size (0.08 eV without RPBE)", "signs": "agree"}, "rates": {"about": "By transition-state theory, at kT/h over the highest in free energy of the top and the two sides, with no tunnelling, diffusion or count of equivalent paths. Where two fragments meet, a constant is per site, and is to be multiplied by both coverages. The adsorbate's atoms vibrate harmonically on a rigid slab, with imaginary modes and those under 50 cm⁻¹ raised to that, which understates the entropy of what is loosely bound.", "°C": [200, 300, 400], "forward": {"rev-vdW-DF2_zero_point_change_to_the_top_eV": -0.2, "rev-vdW-DF2_prefactor_over_the_top_at_300_°C_per_s": "1.6e+13", "log10_rate_constant_per_s": {"rev-vdW-DF2": [2.8, 4.7, 6.0], "r²SCAN+rVV10": [2.3, 4.3, 5.7], "optB88-vdW": [2.3, 4.3, 5.7], "RPBE": [2.6, 4.5, 5.9], "range": [0.5, 0.4, 0.3], "range_without_RPBE": [0.5, 0.4, 0.3]}}, "backward": {"rev-vdW-DF2_zero_point_change_to_the_top_eV": -0.05, "rev-vdW-DF2_prefactor_over_the_top_at_300_°C_per_s": "1.8e+13", "log10_rate_constant_per_s": {"rev-vdW-DF2": [-3.9, -0.8, 1.3], "r²SCAN+rVV10": [-5.0, -1.8, 0.5], "optB88-vdW": [-4.2, -1.1, 1.1], "RPBE": [-3.8, -0.8, 1.3], "range": [1.2, 1.0, 0.8], "range_without_RPBE": [1.1, 1.0, 0.8]}}, "from_the_gas": {"about": "Of an ideal gas that is trapped at every collision, and then either leaves or takes this step, on 15 sites a nm².", "collisions_per_site_and_s_at_10_Pa": [15000.0, 13000.0, 12000.0], "log10_chance_per_collision": {"rev-vdW-DF2": [0.0, 0.0, 0.0], "r²SCAN+rVV10": [0.0, 0.0, 0.0], "optB88-vdW": [0.0, 0.0, 0.0], "RPBE": [0.0, 0.0, 0.0], "range": [0.0, 0.0, 0.0], "range_without_RPBE": [0.0, 0.0, 0.0]}}}, "in_rev-vdW-DF2": {"apart": {"NHNH*": "N to 2 Mo (×2)", "H*": "H to 3 Mo", "NHN*": "N to 3 Mo; N to 2 Mo"}, "along_the_path": {"before": {"eV_against_the_top_on_the_structures_mesh": -1.13, "parting_N3–H4_Å": 1.03, "bonded": "N to 2 Mo (×2)"}, "top": {"eV_against_the_top_on_the_structures_mesh": 0.0, "parting_N3–H4_Å": 1.43, "bonded": "N to 3 Mo (×2); H to 1 Mo"}, "after": {"eV_against_the_top_on_the_structures_mesh": -1.52, "parting_N3–H4_Å": 3.14, "bonded": "N to 2 Mo; N to 3 Mo; H to 3 Mo"}}, "at_the_top": {"bonds_to_the_slab_Å": {"N1–Mo(s)": [2.15, 2.26, 2.48], "N3–Mo(s)": [2.11, 2.12, 2.63], "H4–Mo(s)": [1.86]}, "own_bonds_Å": {"N1–H2": 1.03, "N1–N3": 1.44}, "bader_charge_e": -1.19, "bader_charges_e": {"N1": -0.85, "H2": 0.39, "N3": -0.71, "H4": -0.02}, "work_function_eV": {"clean": 4.84, "with_it": 4.58}, "d_band_centre_of_the_bonded_atoms_when_clean_eV": -0.21, "largest_move_of_a_slab_atom_Å": 0.15, "wavenumbers_cm-1": "1324i 143 290 330 416 450 592 686 807 1214 1462 3319", "structure_Å": "N1 0.00 0.00 1.55; H2 -0.31 0.09 2.53; N3 1.41 -0.27 1.50; H4 2.35 0.80 1.66; Mo(s) -0.42 -1.50 0.06; Mo(s) -1.24 1.16 0.06; Mo(s) 1.53 1.26 0.06; Mo(s) 2.36 -1.47 0.04"}}, "notes": ["No barrier was sought between the gas and its adsorbed state."], "run_times": ["a search for a fragment's poses with the learned potential PET-MAD (68 atoms): 111 s on 16 vCPUs (AMD EPYC).", "a search for a step's saddles with the learned potential PET-MAD (68 atoms): 643 s on 16 vCPUs (AMD EPYC).", "rev-vdW-DF2 search for a saddle and its ends in our DFT code, with the learned potential PET-MAD choosing the steps (68 atoms): 909 s on 16 vCPUs (AMD EPYC).", "rev-vdW-DF2 relaxation of a slab in our DFT code (64 atoms): 29 s on 16 vCPUs (AMD EPYC).", "rev-vdW-DF2 single point on a slab in our DFT code, with a search for lower electronic states, 3 runs (64 to 68 atoms): 19 to 299 s each on 16 vCPUs (AMD EPYC).", "r²SCAN+rVV10 single point on a slab in our DFT code, with a search for lower electronic states, 2 runs (64 to 68 atoms): 123 to 186 s each on 16 vCPUs (AMD EPYC).", "optB88-vdW single point on a slab in our DFT code, with a search for lower electronic states, 2 runs (64 to 68 atoms): 37 to 76 s each on 16 vCPUs (AMD EPYC).", "RPBE single point on a slab in our DFT code, with a search for lower electronic states, 2 runs (64 to 68 atoms): 32 to 48 s each on 16 vCPUs (AMD EPYC).", "searches for saddles and their ends with a learned potential, and not DFT (68 atoms): 12 s on one shared H100.", "rev-vdW-DF2 force constants of an adsorbate by finite differences in our DFT code (68 atoms): 404 s on 16 vCPUs (AMD EPYC)."]}